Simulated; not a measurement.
{"formula": "CaHfRu6B4", "space_group": "Pmmm", "property": "plasma frequency and Fermi velocity", "method": {"name": "r²SCAN", "program": "The DFT code and BoltzTraP2 26.3.1", "known_error": "In our tests on 28 metals, its plasma frequencies missed the measured ones by 13% in the median and were mostly too high, most of all in the magnets Fe and FeSn, at 1.7 and 2.6 times the measured."}, "notes": ["BoltzTraP2 interpolated the bands from 1539 irreducible k-points. The sums over the Fermi surface are at 300 K, without spin–orbit coupling. The plasma frequency is Drude's, unscreened. All electrons are taken to have one mean free path λ, which isn't calculated. Correlations that make electrons heavier are left out."], "structure": {"cell": {"a": 2.975, "b": 5.509, "c": 9.392}, "sites": [["Ca", "1a", 0, 0, 0], ["Hf", "1g", 0, 0.5, 0.5], ["Ru", "1d", 0.5, 0, 0.5], ["Ru", "1f", 0.5, 0.5, 0], ["Ru", "4v", 0.5, 0.2635, 0.2652], ["B", "2q", 0, 0, 0.3286], ["B", "2r", 0, 0.5, 0.1648]], "relaxed_in": "r²SCAN", "starting_structure": "a calculated one, made by putting other elements into a structure from the Materials Project or the Crystallography Open Database and relaxing it with the learned potential PET-OMat"}, "values": {"plasma_frequency_eV": 3.95, "rms_fermi_velocity_1e5_m_per_s": 3.66, "resistivity_times_mean_free_path_1e-16_ohm_m2": 13.4, "lowest_plasma_frequency_eV": 2.9, "highest_plasma_frequency_eV": 5.3, "resistivity_times_mean_free_path_along_best_axis_1e-16_ohm_m2": 8.48, "resistivity_times_mean_free_path_along_worst_axis_1e-16_ohm_m2": 19.6}, "ground_state": {"method": "r²SCAN", "program": "dft", "energy_above_hull_meV_per_atom": 65, "magnetic_order": "none"}, "notes_on_the_results": {"notes": ["The plasma frequency is 5.30 eV along a, 3.20 along b and 2.90 along c, with a root mean square of 3.95. On their own k-mesh, these sums have 0.57 states per eV and atom at the Fermi level.", "The resistivity times λ is 8.48 × 10⁻¹⁶ Ω m² along a, 17.9 along b and 19.6 along c, with a harmonic mean of 13.4."]}, "run_times": {"this_property": ["r²SCAN single point with band energies, 8 runs (12 atoms, 270 k-points): from 10 s (bands at 99 k-points) to 70 s (bands at 770 k-points) on 16 vCPUs, summing to 3.1 min.", "BoltzTraP2, band interpolation and Boltzmann transport, 4 runs (12 atoms): from 4 s (9 bands, 99 irreducible k-points) to 13 s (10 bands, 1,539 irreducible k-points) on 4 vCPUs (Intel Xeon), summing to 26 s.", "Together these used 51 vCPU-minutes."]}}